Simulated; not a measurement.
{"formula": "BeSe", "space_group": "F-43m", "property": "point defect", "of": {"defect": "V on Be's site"}, "method": {"name": "r²SCAN supercell at one k-point, searched from several starting structures in PBEsol, corrected for its size, and set against HSE06's band edges", "program": "VASP 6.6.1, with our DFT code for the band edges and the permittivity, and pydefect 0.10.1 for the correction", "known_error": "Twenty-nine levels of Ti to Cu, nearly all in tetrahedral semiconductors, were 0.2 eV from measured ones on average, but both in gaps of over 3.5 eV were 0.8 too high; formation energies were 0.5 eV off for Schottky and Frenkel pairs, nearly all in halides, and a like calculation of neutral oxygen vacancies was 0.8 eV off."}, "notes": ["Where V has a partly filled d or f shell, its levels are less sure, since r²SCAN misplaces such a shell.", "The remaining notes are on the crystal's structure and ground state.", "The gap in r²SCAN is typically 20 to 30% too narrow, by our tests."], "caution": "Some of these results are doubtful; see the notes after them.", "structure": {"cell": {"a": 5.162}, "sites": [["Be", "4a", 0, 0, 0], ["Se", "4c", 0.25, 0.25, 0.25]], "relaxed_in": "r²SCAN", "starting_structure": "a calculated one from the Materials Project"}, "values": {"host_band_gap_eV": 3.49, "stable_charges": [1, 0, -1], "transition_levels": [{"charges": "+1/0", "above_valence_band_eV": 1.7, "below_conduction_band_eV": 1.79}, {"charges": "0/-1", "above_valence_band_eV": 3.42, "below_conduction_band_eV": 0.07}], "formation_energy_with_fermi_level_at_valence_band_top_eV": {"+2": 0.6, "+1": 0.18, "0": 1.87, "-1": 5.29, "-2": 9.62}, "formation_energy_with_fermi_level_in_mid_gap_eV": 1.87, "growth_for_these_energies": {"favours_the_defect": "most", "chemical_potentials_from_elements_at_0_K_eV": {"V": -1.14, "Be": -0.9}, "in_equilibrium_with": ["solid VSe from the Materials Project"]}, "unpaired_electrons": {"+1": 2, "0": 3, "-1": 4}, "capture_of_a_carrier": {"charge_before": 1, "captures": "electron", "zero_phonon_line_eV": 1.8, "relaxation_energy_eV": 0.33, "mean_phonon_energy_meV": 47, "huang_rhys_factor": 7.1, "classical_barrier_to_nonradiative_capture_eV": 1.63, "emission_peak_if_radiative_eV": 1.47, "emission_width_at_300_K_eV": 0.34}}, "ground_state": {"method": "r²SCAN", "program": "our DFT code", "energy_above_hull_meV_per_atom": 0, "magnetic_order": "none"}, "notes_on_the_results": {"notes": ["Charges from +3 to −3 were calculated, in a supercell of 54 atoms whose images lie 11.0 Å apart. There, at one mean-value k-point, away from Γ, VASP relaxed 38 defect structures with PBEsol, and then, with r²SCAN, the best at each charge that the defect held. A relaxation stops, often at its first step in the second functional, once it is predicted to gain under 4 meV more in the first or 8 meV in the second, and that gain is counted. One that runs out of steps may have up to 50 meV left. The size correction (after Kumagai and Oba) uses a static permittivity of 7.5.", "Aligned by the mean electrostatic potential, HSE06's valence-band top lies 0.33 eV below r²SCAN's, and its conduction-band bottom 0.04 eV above r²SCAN's, whose gap is 3.12 eV with the supercell's settings. Unless it is said below, a deep level stays put while those edges move, so its depth changes by that edge's shift.", "At a charge of +1, with two unpaired electrons and 89% of the atoms' spin on one V, it has 4 Se at 2.39 to 2.42 Å, where Be had 4 Se at 2.24 Å. At a charge of 0, with three unpaired electrons and 93% of the atoms' spin on one V, it has 4 Se at 2.44 Å, where Be had 4 Se at 2.24 Å. At a charge of −1, with four unpaired electrons and 92% of the atoms' spin on one V, it has 4 Se at 2.46 Å, where Be had 4 Se at 2.24 Å.", "At a charge of +1 the defect can capture an electron from the conduction-band bottom, which frees 1.80 eV. The atoms then move, by 2.6 amu^½ Å in mass-weighted distance, and give 0.33 eV to phonons, so the emission peaks at 1.47 eV. Of that relaxation, 0.09 eV is the correction for the cell's size, mostly for the ions' polarisation beyond it. The motion and its forces are only those within the cell. By the forces that set off that motion, the phonons' mean energy is 47 meV, and so the Huang–Rhys factor is 7.1. That makes the band 0.29 eV wide at half its height in the cold, and 0.34 eV at 300 K. The two states' parabolas cross 1.6 eV up, which is the classical barrier to capture without light. Any error in HSE06's gap passes into these energies. Stiff modes rule the phonons' mean energy, so the Huang–Rhys factor is a lower bound. This isn't the light of a transition within V's own d or f shells, which wasn't calculated. In our tests in GaN, this method's emission peaks were 0.15 to 0.9 eV too low.", "With the Fermi level at the valence-band top, the formation energy is 1.57 eV at a charge of +3 and 13.86 eV at −3. By these runs those charges are never stable, and in a larger cell the defect may not keep them.", "The level (0/−1) lies so near the conduction-band bottom that the charge −1 may not be stable. Only the nearest neighbours are listed, so longer bonds may be left out. HSE06 often makes so wide a gap too narrow, by a few tenths of an eV or, in the widest, by over 2 eV, so levels may lie further from one edge or both than is given, and one just inside the true gap may be missed. The edges' error also passes into the formation energies of charged states, and of those with a shallow or localised carrier."]}, "run_times": {"this_property": ["Our DFT code, r²SCAN single point (2 atoms, 7×7×7 k-mesh): 6 s on 4 vCPUs (Intel Xeon).", "Our DFT code, HSE06 single point with band energies (2 atoms, 5×5×5 k-mesh, bands at 2 k-points): 7 s on 16 vCPUs (Intel Xeon).", "Our DFT code, r²SCAN single point with band energies (2 atoms, 8×8×8 k-mesh, bands at 4 k-points): 5 s on 4 vCPUs (Intel Xeon).", "Our DFT code, r²SCAN DFPT Γ-point phonons, permittivity and Born charges with their ground state (2 atoms, 7×7×7 k-mesh, 7×7×7 k-mesh for the density and further k-points of its own for the field's response): 4 s on 4 vCPUs (AMD EPYC).", "pydefect, finite-size charge corrections, 42 runs: 1 to 3 s each on 4 vCPUs, summing to 82 s.", "Its runs, timed or not, include those on the perfect crystal, and any on an element, but not those behind its hull of competing phases."]}}